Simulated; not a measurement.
{"formula": "Li4FeSbPo2O12", "space_group": "P1", "property": "relaxed structure and formation energy", "method": {"name": "r²SCAN", "program": "our DFT code", "known_error": "On oxides and halides in our tests, it missed measured formation enthalpies by 0.07 eV per atom and volumes by 1% on average."}, "notes": ["DFT took every step of the relaxation. No distortion of lower symmetry was looked for, except any that an order of spins or orbitals brings, so the crystal may be unstable against one.", "The values with spin–orbit coupling rest on a further run, with no atom moved and the spins started along c. All the others leave it out. In our tests on six compounds, our DFT code and VASP differed by 0.01 eV per atom on average in the coupling's effect on the formation energy.", "The hull is built from a list of measured and predicted phases of these elements, in the same method. Most of those were relaxed by a learned potential and then loosely by DFT, which in a few left the potential's cell as it was.", "In our tests the cohesive energies of 22 transition metals missed by 0.4 eV per atom on average, and a compound carries its elements' errors in proportion.", "Without spin–orbit coupling, which lowers free atoms of Tl, Pb, Bi and Po, the cohesive energy is too high.", "The density takes Po's mass number as 209.", "A label such as Li1 counts that element's sites, in the structure's order.", "Our list of phases has no other structure of this formula, so none was compared.", "Nearly all the compounds of Po from which the hull is built are copies of like elements' compounds, so a missing competing phase is likelier than usual.", "Polonium has no stable isotope, so this crystal is radioactive.", "r²SCAN can choose the wrong magnetic order, or give one to a crystal that really has none."], "caution": "Some of these results are doubtful; see the notes after them.", "structure": {"cell": {"a": 5.18, "b": 5.494, "c": 7.573, "alpha": 94.58, "beta": 89.84, "gamma": 90.09}, "sites": [["Li", "1a", 0, 0, 0], ["Li", "1a", 0.0041, 0.9866, 0.5357], ["Li", "1a", 0.5033, 0.5281, 0.9987], ["Li", "1a", 0.5077, 0.5204, 0.5306], ["Fe", "1a", 0.5027, 0.9451, 0.8012], ["Sb", "1a", 0.0039, 0.4325, 0.3001], ["Po", "1a", 0.0044, 0.4362, 0.8006], ["Po", "1a", 0.5023, 0.9371, 0.3013], ["O", "1a", 0.1492, 0.403, 0.5413], ["O", "1a", 0.1612, 0.103, 0.2372], ["O", "1a", 0.2068, 0.7436, 0.8741], ["O", "1a", 0.3154, 0.2359, 0.8761], ["O", "1a", 0.3279, 0.5944, 0.2367], ["O", "1a", 0.3718, 0.9025, 0.5512], ["O", "1a", 0.6379, 0.9082, 0.0541], ["O", "1a", 0.7004, 0.2487, 0.3917], ["O", "1a", 0.6736, 0.6141, 0.7542], ["O", "1a", 0.8183, 0.7321, 0.3892], ["O", "1a", 0.8261, 0.1003, 0.7535], ["O", "1a", 0.8578, 0.4125, 0.0623]], "relaxed_in": "r²SCAN", "before_relaxation": {"source": "a guess, made by putting other elements into another crystal's structure, with its cell estimated from like compounds, by learned potentials and a fit to DFT's volumes", "space_group": "P1", "cell": {"a": 5.175, "b": 5.473, "c": 7.54, "alpha": 94.37, "beta": 90, "gamma": 90.07}, "sites": [["Li", "1a", 0, 0, 0], ["Li", "1a", 0.0058, 0.9661, 0.5478], ["Li", "1a", 0.5048, 0.5385, 0.9948], ["Li", "1a", 0.5107, 0.5164, 0.5359], ["Fe", "1a", 0.5053, 0.9562, 0.8003], ["Sb", "1a", 0.005, 0.4352, 0.2993], ["Po", "1a", 0.0072, 0.4412, 0.802], ["Po", "1a", 0.5035, 0.9382, 0.3013], ["O", "1a", 0.139, 0.4231, 0.5514], ["O", "1a", 0.1833, 0.1076, 0.238], ["O", "1a", 0.1984, 0.738, 0.8675], ["O", "1a", 0.3058, 0.2544, 0.8733], ["O", "1a", 0.3305, 0.6147, 0.2384], ["O", "1a", 0.3802, 0.9152, 0.5413], ["O", "1a", 0.6334, 0.9219, 0.0642], ["O", "1a", 0.6907, 0.2423, 0.38], ["O", "1a", 0.6979, 0.6167, 0.7517], ["O", "1a", 0.807, 0.7419, 0.3809], ["O", "1a", 0.8362, 0.124, 0.7532], ["O", "1a", 0.8682, 0.421, 0.0524]]}}, "values": {"formation_energy_eV_per_atom": -1.449, "energy_above_hull_meV_per_atom": 97, "cohesive_energy_eV_per_atom": 4.05, "band_gap_eV": 0.62, "density_g_per_cm3": 6.3, "volume_Å3_per_atom": 10.74, "magnetic_order": "antiferromagnetic", "kind_of_order_is_decided_in_this_method": true, "net_moment_μB_per_formula_unit": 0.0, "formation_energy_with_spin_orbit_eV_per_atom": -1.374, "band_gap_with_spin_orbit_eV": 0.66, "dimensions_of_bonding": 3, "is_polar": true, "nearest_neighbours_Å": {"Fe–O": 1.92, "Li–O": 1.93, "Sb–O": 1.95, "Po–O": 1.99}, "neighbours": {"Li1 and Li4": "6 O at 1.93 to 2.48 Å [LiO₆ octahedron, uneven bonds, angles 74 to 117°]", "Li2": "6 O (3 at 1.95 to 1.97 and 3 at 2.40 to 2.53 Å) [LiO₆ octahedron, uneven bonds, angles 67 to 118°]", "Li3": "6 O at 2.02 to 2.21 Å [LiO₆ octahedron, angles 76 to 107°]", "Fe": "6 O at 1.92 to 2.07 Å [FeO₆ octahedron, angles 82 to 98°]", "Sb": "6 O at 1.95 to 2.02 Å [SbO₆ octahedron, angles 84 to 97°]", "Po1 and Po2": "6 O at 1.99 to 2.13 Å [PoO₆ octahedron, angles 83 to 98°]", "O1, O2, O5, O8, O10 and O12": "2 Li (1 at 1.97 to 2.02 and 1 at 2.30 to 2.53 Å), 1 Sb at 1.95 to 2.02 Å and 1 Po at 2.06 to 2.13 Å", "O3, O4, O6 and O11": "2 Li (1 at 1.95 to 2.04 and 1 at 2.18 to 2.33 Å), 1 Fe at 1.92 to 2.01 Å and 1 Po at 2.03 to 2.07 Å", "O7 and O9": "2 Li at 1.93 to 2.21 Å, 1 Po at 1.99 to 2.02 Å and 1 Fe at 2.03 to 2.07 Å"}, "shortest_distances_of_other_pairs_Å": {"Li–Fe": 2.83, "Li–Po": 2.93, "Li–Sb": 3.12, "Li–Li": 3.51, "Fe–Po": 3.74, "Sb–Po": 3.75}, "lowest_mixture_of_other_formulas": [{"formula": "Li3FeO4", "space_group": "P2/c", "share_of_atoms": 0.4, "formation_energy_eV_per_atom": -1.885, "structure_is_by_analogy": true}, {"formula": "PoO2", "space_group": "Pbca", "share_of_atoms": 0.3, "formation_energy_eV_per_atom": -1.09, "structure_is_by_analogy": true}, {"formula": "LiSbO3", "space_group": "Pnna", "share_of_atoms": 0.25, "formation_energy_eV_per_atom": -1.853, "structure_is_from": "the Materials Project"}, {"formula": "O2", "space_group": "C2/m", "share_of_atoms": 0.05, "formation_energy_eV_per_atom": -0.028, "structure_is_from": "the Materials Project"}], "energy_above_that_mixture_meV_per_atom": 97}, "notes_on_the_results": {"notes": ["Through its 6 O, each Li shares faces with 0 to 1 Fe, 0 to 1 Sb and 0 to 1 Po, edges with 0 to 2 Fe, 0 to 2 Sb and 0 to 3 Po, and corners with 6 Li (Li–O–Li 116 to 127°), 0 to 2 Fe, 0 to 2 Sb and 0 to 3 Po. Through its 6 O, Fe shares a face with 1 Li, edges with 3 Li, and corners with 3 Li and 6 Po. Through its 6 O, Sb shares a face with 1 Li, edges with 3 Li, and corners with 3 Li and 6 Po. Through its 6 O, Po1 shares a face with 1 Li, edges with 3 Li, and corners with 3 Li, 4 Fe and 2 Sb. Through its 6 O, Po2 shares a face with 1 Li, edges with 3 Li, and corners with 3 Li, 2 Fe and 4 Sb.", "The formation energy is relative to bcc Li, ferromagnetic bcc Fe, rhombohedral Sb, simple cubic Po and O₂ molecules.", "The PoO₂ in the mixture lies 73 meV per atom below a measured form, which is in space group Fm-3m (COD 1534201).", "The relaxed crystal is itself among the listed phases, one built by analogy with a form of Li₄FeSbTe₂O₁₂.", "Whether the band gap is direct is left open, since the calculated cell, of 40 atoms, is nearly 4 copies of a smaller one, whose bands it folds together.", "Spin–orbit coupling changes the gap by at most a third, and on average narrows the direct gaps by under a third of the least one, so the bands are taken not to be inverted by it. Its band edges weren't searched for again with spin–orbit coupling, so its gap with that may be too wide.", "Without a U, the gap in r²SCAN of a compound with moments on an open d shell can be several times too narrow."]}, "run_times": {"relaxation_and_ground_state": ["Our DFT code, r²SCAN single point, 13 runs (spin-polarised): from 26 s (20 atoms, 48 k-points) to 2.7 min (40 atoms, 100 k-points) on 16 vCPUs (Intel Xeon), summing to 15 min.", "Our DFT code, r²SCAN single point (20 atoms, 60 k-points, light settings): 52 s on 4 vCPUs (Intel Xeon).", "Our DFT code, r²SCAN relaxation, 5 runs: from 88 s (20 atoms, 90 k-points, spin-polarised, 2 steps) to 12 min (40 atoms, 48 k-points, spin-polarised, 7 steps) on 16 vCPUs (Intel Xeon), summing to 24 min.", "Our DFT code, r²SCAN single point with band energies, 3 runs (40 atoms, spin-polarised): from 60 s (36 k-points, bands at 13 k-points) to 13 min (100 k-points, bands at 197 k-points) on 16 vCPUs (Intel Xeon), summing to 18 min.", "Our DFT code, r²SCAN+SOC single point with band energies (40 atoms, 36 k-points, bands at 13 k-points): 13 min on 16 vCPUs (Intel Xeon).", "Together these used 19 vCPU-hours."]}}